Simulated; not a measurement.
{"series": "The ions of Zr(NMe2)2X, in the gas", "what_changes": "the ligand X", "about": "These values are gathered from the members' own records, and the series may have further members that aren't given here. A pair of members is compared in the methods that have both. The methods disagree on it if two put it in opposite orders, each by more than any stated margin, and it's otherwise too close to tell if one is within that margin. Signs are counted likewise. A percentage is null where the mean size is within the margin. Agreement between methods doesn't show that they're right.", "quantities": [{"quantity": "the vertical ionisation energy, in eV", "methods_and_checks": ["Single points in PySCF, in a triple-zeta basis with diffuse functions (quadruple zeta for CCSD(T)), on ωB97X-D3(BJ) structures, with a shared spin–orbit shift and, unless the value is vertical, zero-point energy. A member may never have been made. The check that follows covers only the members that are marked as within it. On 24 measured vertical ionisation energies of transition metals' compounds (d⁰ and d¹⁰ halides and oxides, metallocenes and two carbonyls), ωB97M-V is off by a mean of 0.22 eV (2.3%), which passes the limit of 5% that was set beforehand, as do its trends."], "members": [{"member": "ZrCp(NMe2)2 (X = Cp)", "ωB97M-V": 5.4, "PBE0-D3(BJ)": 5.37, "r²SCAN-D4": 5.38, "B2GP-PLYP-D3(BJ)": 5.29}, {"member": "ZrF(NMe2)2 (X = F)", "ωB97M-V": 5.93, "PBE0-D3(BJ)": 5.92, "r²SCAN-D4": 5.9, "B2GP-PLYP-D3(BJ)": 5.85}, {"member": "ZrCl(NMe2)2 (X = Cl)", "ωB97M-V": 6.02, "PBE0-D3(BJ)": 5.98, "r²SCAN-D4": 5.97, "B2GP-PLYP-D3(BJ)": 5.91}, {"member": "Zr(NH2)(NMe2)2 (X = NH2, amido)", "ωB97M-V": 5.4, "PBE0-D3(BJ)": 5.38, "r²SCAN-D4": 5.39, "B2GP-PLYP-D3(BJ)": 5.32}, {"member": "Zr(NMe2)3 (X = NMe2, dimethylamido)", "ωB97M-V": 5.27, "PBE0-D3(BJ)": 5.24, "r²SCAN-D4": 5.24, "B2GP-PLYP-D3(BJ)": 5.17}, {"member": "Zr(NMe2)2(OH) (X = OH, hydroxo)", "ωB97M-V": 5.59, "PBE0-D3(BJ)": 5.59, "r²SCAN-D4": 5.59, "B2GP-PLYP-D3(BJ)": 5.52}], "agreement": {"margin": 0.05, "all methods": {"on_each_member's_sign": {"agree": 6, "disagree": 0}, "on_each_pair's_order": {"agree": 14, "disagree": 0, "too_close_to_tell": 1}}, "PBE0-D3(BJ) against ωB97M-V": {"on_each_member's_sign": {"agree": 6, "disagree": 0}, "on_each_pair's_order": {"agree": 14, "disagree": 0, "too_close_to_tell": 1}, "mean_difference": -0.0217, "mean_absolute_difference_as_percent_of_the_mean_size": 0.4, "mean_absolute_difference_in_changes_between_members_as_percent_of_their_mean_size": 4.9}, "r²SCAN-D4 against ωB97M-V": {"on_each_member's_sign": {"agree": 6, "disagree": 0}, "on_each_pair's_order": {"agree": 14, "disagree": 0, "too_close_to_tell": 1}, "mean_difference": -0.0233, "mean_absolute_difference_as_percent_of_the_mean_size": 0.4, "mean_absolute_difference_in_changes_between_members_as_percent_of_their_mean_size": 5.8}, "B2GP-PLYP-D3(BJ) against ωB97M-V": {"on_each_member's_sign": {"agree": 6, "disagree": 0}, "on_each_pair's_order": {"agree": 14, "disagree": 0, "too_close_to_tell": 1}, "mean_difference": -0.0917, "mean_absolute_difference_as_percent_of_the_mean_size": 1.6, "mean_absolute_difference_in_changes_between_members_as_percent_of_their_mean_size": 5.6}}}, {"quantity": "the adiabatic ionisation energy, in eV", "methods_and_checks": ["Single points in PySCF, in a triple-zeta basis with diffuse functions (quadruple zeta for CCSD(T)), on ωB97X-D3(BJ) structures, with a shared spin–orbit shift and, unless the value is vertical, zero-point energy. A member may never have been made. Each ion has the lowest form that any start reached. Other isomers weren't searched for, and may lie lower. The check that follows covers only the members that are marked as within it. On 23 measured adiabatic ionisation energies of transition metals' compounds (small oxides, carbonyls, Cp compounds and three monofluorides), ωB97M-V is off by a mean of 0.22 eV (2.9%), which passes the limit of 5% that was set beforehand, as do its trends."], "members": [{"member": "ZrCp(NMe2)2 (X = Cp)", "ωB97M-V": 5.26, "PBE0-D3(BJ)": 5.21, "r²SCAN-D4": 5.23, "B2GP-PLYP-D3(BJ)": 5.14}, {"member": "ZrF(NMe2)2 (X = F)", "ωB97M-V": 5.83, "PBE0-D3(BJ)": 5.83, "r²SCAN-D4": 5.84, "B2GP-PLYP-D3(BJ)": 5.78}, {"member": "ZrCl(NMe2)2 (X = Cl)", "ωB97M-V": 5.94, "PBE0-D3(BJ)": 5.91, "r²SCAN-D4": 5.94, "B2GP-PLYP-D3(BJ)": 5.86}, {"member": "Zr(NH2)(NMe2)2 (X = NH2, amido)", "ωB97M-V": 5.34, "PBE0-D3(BJ)": 5.33, "r²SCAN-D4": 5.37, "B2GP-PLYP-D3(BJ)": 5.29}, {"member": "Zr(NMe2)3 (X = NMe2, dimethylamido)", "ωB97M-V": 5.17, "PBE0-D3(BJ)": 5.14, "r²SCAN-D4": 5.15, "B2GP-PLYP-D3(BJ)": 5.07}, {"member": "Zr(NMe2)2(OH) (X = OH, hydroxo)", "ωB97M-V": 5.49, "PBE0-D3(BJ)": 5.49, "r²SCAN-D4": 5.49, "B2GP-PLYP-D3(BJ)": 5.43}], "agreement": {"margin": 0.05, "all methods": {"on_each_member's_sign": {"agree": 6, "disagree": 0}, "on_each_pair's_order": {"agree": 15, "disagree": 0}}, "PBE0-D3(BJ) against ωB97M-V": {"on_each_member's_sign": {"agree": 6, "disagree": 0}, "on_each_pair's_order": {"agree": 15, "disagree": 0}, "mean_difference": -0.02, "mean_absolute_difference_as_percent_of_the_mean_size": 0.4, "mean_absolute_difference_in_changes_between_members_as_percent_of_their_mean_size": 6.3}, "r²SCAN-D4 against ωB97M-V": {"on_each_member's_sign": {"agree": 6, "disagree": 0}, "on_each_pair's_order": {"agree": 15, "disagree": 0}, "mean_difference": -0.00167, "mean_absolute_difference_as_percent_of_the_mean_size": 0.3, "mean_absolute_difference_in_changes_between_members_as_percent_of_their_mean_size": 6.8}, "B2GP-PLYP-D3(BJ) against ωB97M-V": {"on_each_member's_sign": {"agree": 6, "disagree": 0}, "on_each_pair's_order": {"agree": 15, "disagree": 0}, "mean_difference": -0.0767, "mean_absolute_difference_as_percent_of_the_mean_size": 1.4, "mean_absolute_difference_in_changes_between_members_as_percent_of_their_mean_size": 9.1}}}, {"quantity": "the adiabatic electron affinity, in eV", "methods_and_checks": ["Single points in PySCF, in a triple-zeta basis with diffuse functions (quadruple zeta for CCSD(T)), on ωB97X-D3(BJ) structures, with a shared spin–orbit shift and, unless the value is vertical, zero-point energy. A member may never have been made. Each ion has the lowest form that any start reached. Other isomers weren't searched for, and may lie lower. The check that follows covers only the members that are marked as within it. On 36 measured adiabatic electron affinities of transition metals' compounds (mostly oxides and carbonyls, with only two halides), ωB97M-V is off by a mean of 0.20 eV (9.8%), which passes the limit of 12% that was set beforehand, as do its trends."], "members": [{"member": "ZrCp(NMe2)2 (X = Cp)", "note": "In ωB97M-V the anion lies above the neutral and a free electron, so it's at best metastable. ZrCp(NMe2)2⁻ holds its electron so weakly that more diffuse functions might bind it markedly more. The triplet of ZrCp(NMe2)2⁻ lies too close to its singlet to be sure of its spin.", "ωB97M-V": -0.01, "PBE0-D3(BJ)": 0.0, "r²SCAN-D4": 0.04, "B2GP-PLYP-D3(BJ)": 0.12}, {"member": "ZrF(NMe2)2 (X = F)", "ωB97M-V": 0.28, "PBE0-D3(BJ)": 0.22, "r²SCAN-D4": 0.2, "B2GP-PLYP-D3(BJ)": 0.35}, {"member": "ZrCl(NMe2)2 (X = Cl)", "ωB97M-V": 0.4, "PBE0-D3(BJ)": 0.28, "r²SCAN-D4": 0.26, "B2GP-PLYP-D3(BJ)": 0.41}, {"member": "Zr(NH2)(NMe2)2 (X = NH2, amido)", "ωB97M-V": 0.08, "PBE0-D3(BJ)": 0.01, "r²SCAN-D4": 0.0, "B2GP-PLYP-D3(BJ)": 0.17}, {"member": "Zr(NMe2)3 (X = NMe2, dimethylamido)", "note": "Zr(NMe2)3⁻ holds its electron so weakly that more diffuse functions might bind it markedly more.", "ωB97M-V": 0.08, "PBE0-D3(BJ)": 0.08, "r²SCAN-D4": 0.06, "B2GP-PLYP-D3(BJ)": 0.21}, {"member": "Zr(NMe2)2(OH) (X = OH, hydroxo)", "ωB97M-V": 0.15, "PBE0-D3(BJ)": 0.12, "r²SCAN-D4": 0.12, "B2GP-PLYP-D3(BJ)": 0.23}], "agreement": {"margin": 0.05, "all methods": {"on_each_member's_sign": {"agree": 4, "disagree": 0, "too_close_to_tell": 2}, "on_each_pair's_order": {"agree": 11, "disagree": 0, "too_close_to_tell": 4}}, "PBE0-D3(BJ) against ωB97M-V": {"on_each_member's_sign": {"agree": 4, "disagree": 0, "too_close_to_tell": 2}, "on_each_pair's_order": {"agree": 12, "disagree": 0, "too_close_to_tell": 3}, "mean_difference": -0.045, "mean_absolute_difference_as_percent_of_the_mean_size": 29.0, "mean_absolute_difference_in_changes_between_members_as_percent_of_their_mean_size": 32.7}, "r²SCAN-D4 against ωB97M-V": {"on_each_member's_sign": {"agree": 4, "disagree": 0, "too_close_to_tell": 2}, "on_each_pair's_order": {"agree": 12, "disagree": 0, "too_close_to_tell": 3}, "mean_difference": -0.05, "mean_absolute_difference_as_percent_of_the_mean_size": 40.0, "mean_absolute_difference_in_changes_between_members_as_percent_of_their_mean_size": 43.4}, "B2GP-PLYP-D3(BJ) against ωB97M-V": {"on_each_member's_sign": {"agree": 5, "disagree": 0, "too_close_to_tell": 1}, "on_each_pair's_order": {"agree": 12, "disagree": 0, "too_close_to_tell": 3}, "mean_difference": 0.085, "mean_absolute_difference_as_percent_of_the_mean_size": 51.0, "mean_absolute_difference_in_changes_between_members_as_percent_of_their_mean_size": 29.0}}}, {"quantity": "the peak of the total cross section for ionisation by electrons, in Å²", "methods_and_checks": ["The binary-encounter-Bethe (BEB) model, on PySCF's Hartree–Fock orbitals with its threshold moved to DFT's ionisation energy, or on G₀W₀'s levels from ωB97X-D3(BJ). Both have core potentials beyond Ne. On 1 measured peak cross section of a transition metal's compound, BEB on Hartree–Fock's levels is off by 0.30 Å² (2.0%), but that is too few to judge."], "members": [{"member": "ZrCp(NMe2)2 (X = Cp)", "BEB on Hartree–Fock's levels": 31.5, "BEB on G₀W₀'s levels": 36.3}, {"member": "ZrF(NMe2)2 (X = F)", "BEB on Hartree–Fock's levels": 20.6, "BEB on G₀W₀'s levels": 23.8}, {"member": "ZrCl(NMe2)2 (X = Cl)", "BEB on Hartree–Fock's levels": 23.1, "BEB on G₀W₀'s levels": 26.4}, {"member": "Zr(NH2)(NMe2)2 (X = NH2, amido)", "BEB on Hartree–Fock's levels": 23.3, "BEB on G₀W₀'s levels": 26.7}, {"member": "Zr(NMe2)3 (X = NMe2, dimethylamido)", "BEB on Hartree–Fock's levels": 28.4, "BEB on G₀W₀'s levels": 32.8}, {"member": "Zr(NMe2)2(OH) (X = OH, hydroxo)", "BEB on Hartree–Fock's levels": 22.2, "BEB on G₀W₀'s levels": 25.6}], "agreement": {"BEB on G₀W₀'s levels against BEB on Hartree–Fock's levels": {"on_each_member's_sign": {"agree": 6, "disagree": 0}, "on_each_pair's_order": {"agree": 15, "disagree": 0}, "mean_difference": 3.75, "mean_absolute_difference_as_percent_of_the_mean_size": 15.1, "mean_absolute_difference_in_changes_between_members_as_percent_of_their_mean_size": 15.4}}}, {"quantity": "the mean static electronic polarisability, in Å³", "methods_and_checks": ["ωB97M-V without its VV10 term, in PySCF, with all electrons in x2c-TZVPPall and diffuse functions. The polarisability is the electronic part alone, from the dipole in small static fields. The check that follows covers only the members that are marked as within it. On 16 measured polarisabilities (of hydrides, halides, three metallocenes and OsO4), ωB97M-V is off by a mean of 0.31 Å³ (3.6%), which passes the limit of 6% that was set beforehand, as do its trends."], "members": [{"member": "ZrCp(NMe2)2 (X = Cp)", "ωB97M-V": 25.3}, {"member": "ZrF(NMe2)2 (X = F)", "ωB97M-V": 18.8}, {"member": "ZrCl(NMe2)2 (X = Cl)", "ωB97M-V": 20.6}, {"member": "Zr(NH2)(NMe2)2 (X = NH2, amido)", "ωB97M-V": 20.8}, {"member": "Zr(NMe2)3 (X = NMe2, dimethylamido)", "ωB97M-V": 24.8}, {"member": "Zr(NMe2)2(OH) (X = OH, hydroxo)", "ωB97M-V": 19.8}]}]}